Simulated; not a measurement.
{"formula": "Fe4O3F5", "space_group": "Cmcm", "property": "magnetic ground state among collinear orders", "method": {"name": "r²SCAN+U (U = 2.5 eV on Fe)", "program": "dft", "known_error": "On oxides and halides with a U in our tests, it told rightly whether a magnet has a net moment or is an antiferromagnet in 158 of 184, missed measured ordered moments by 0.3 μB on average, and gave an order to 10 of 11 that really have none. Its competing phases and elements may have used any of our builds. Put on one zero, their energies agreed within 0.13 meV per atom in nine of ten, but about one magnetic run in fifty ended in another state."}, "notes": ["The moments are spins alone, and a site's is that within a sphere whose radius is about 0.4 of its atom's shortest bond.", "A label such as Fe1 counts that element's sites, in the structure's order.", "In our tests on five chlorides and bromides, the gap in r²SCAN with a U was up to 1.5 eV too narrow. We have tested no fluoride, whose gap may be several eV too narrow."], "caution": "Some of these results are doubtful; see the notes after them.", "values": {"magnetic_order": "ferrimagnetic", "kind_of_order_is_decided_in_this_method": true, "net_moment_μB_per_formula_unit": 1.0, "magnetisation_T": 0.086, "site_moments_μB": {"Fe1": -3.91, "Fe2": -3.33, "Fe3": 3.93, "O1": 0.19, "O2": 0.13, "F1": 0.04, "F2": -0.03}, "list_of_orders": [{"order": "the ground state's order (spins opposed in none of the Fe3–Fe3 pairs at 2.91 Å, none of the Fe1–Fe2 pairs at 3.07 Å, all of the Fe2–Fe3 pairs at 3.39 Å, all of the Fe1–Fe3 pairs at 3.60 Å, all at 3.76 Å, all of the Fe2–Fe3 pairs at 3.83 Å and none of the Fe2–Fe2 pairs at 6.13 Å)", "energy_meV_per_magnetic_atom": -149}, {"order": "spins opposed in none of the Fe3–Fe3 pairs at 2.91 Å, half of the Fe1–Fe2 pairs at 3.07 Å, half of the Fe2–Fe3 pairs at 3.39 Å, all of the Fe1–Fe3 pairs at 3.60 Å, all at 3.76 Å, half of the Fe2–Fe3 pairs at 3.83 Å and all of the Fe2–Fe2 pairs at 6.13 Å", "energy_meV_per_magnetic_atom": -142}, {"order": "spins opposed in none of the Fe3–Fe3 pairs at 2.91 Å, half of the Fe1–Fe2 pairs at 3.07 Å, half of the Fe2–Fe3 pairs at 3.39 Å, all of the Fe1–Fe3 pairs at 3.60 Å, all at 3.76 Å, half of the Fe2–Fe3 pairs at 3.83 Å and none of the Fe2–Fe2 pairs at 6.13 Å", "energy_meV_per_magnetic_atom": -141}, {"order": "spins opposed in all of the Fe3–Fe3 pairs at 2.91 Å, none of the Fe1–Fe2 pairs at 3.07 Å, all of the Fe2–Fe3 pairs at 3.39 Å, none of the Fe1–Fe3 pairs at 3.60 Å, half at 3.76 Å, 1/3 of the Fe2–Fe3 pairs at 3.83 Å and none of the Fe2–Fe2 pairs at 6.13 Å", "energy_meV_per_magnetic_atom": -97}, {"order": "parallel spins", "energy_meV_per_magnetic_atom": 0}]}, "structure": {"cell": {"a": 6.929, "b": 6.402, "c": 12.182}, "sites": [["Fe", "4a", 0, 0, 0], ["Fe", "4c", 0, 0.0298, 0.25], ["Fe", "8f", 0, 0.4894, 0.1183], ["O", "4c", 0, 0.3257, 0.25], ["O", "8f", 0, 0.296, 0.5026], ["F", "4c", 0, 0.7162, 0.25], ["F", "16h", 0.2037, 0.005, 0.1201]], "relaxed_in": "r²SCAN+U (U = 2.5 eV on Fe)", "starting_structure": "a calculated one from the Materials Project"}, "ground_state": {"method": "r²SCAN+U", "program": "dft", "energy_above_hull_meV_per_atom": 38}, "notes_on_the_results": {"notes": ["By their coarse meshes of k-points, the list's energies can be several meV off.", "Spins are parallel out to 3.21 Å, and opposed in all of the Fe2–Fe3 pairs at 3.35 Å and in all of the Fe1–Fe3 pairs at 3.45 Å.", "This is the lowest state found from 53 collinear starts. The list's distances and energies, per Fe, are from rougher runs with fewer k-points, on the structure relaxed from parallel spins. With the two compared states relaxed and with the full k-points, this state lies 156 meV per Fe below parallel spins. The list leaves out further states, from −124 up.", "The electrons with a U may settle in several states, and this is the lowest that a search found in this cell."]}}